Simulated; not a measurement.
{"formula": "Ni3P", "space_group": "I-4", "property": "relaxed structure and ground state", "method": {"name": "LDA", "program": "dft", "in_general": "The crystal is relaxed with density functional theory in a plane-wave PAW code, using LDA, the local density approximation, with spin. DFT starts from a learned potential's guess (PET-MAD or PET-OMat) where that lies near the starting structure, and from the starting structure too where the guess goes far. A few collinear magnetic orders are tried wherever a moment survives, and the relaxation keeps the starting symmetry unless such an order lowers it. All this is at 0 K, for perfectly ordered crystals, without zero-point energy, spin–orbit coupling, a Hubbard U or long-range dispersion forces.", "caveats": ["Its PAW files were made for PBE, and in tests two programs' LDA formation energies typically differed by 0.01 eV per atom, and by 0.02 in oxides."]}, "structure": {"cell": {"a": 8.756, "c": 4.276}, "sites": [["Ni", "8g", 0.0328, 0.1344, 0.2255], ["Ni", "8g", 0.0764, 0.6121, 0.0091], ["Ni", "8g", 0.1682, 0.7204, 0.4943], ["P", "8g", 0.0485, 0.2148, 0.7296]], "relaxed_in": "LDA", "starting_structure": "a measured one from the Crystallography Open Database", "before_relaxation": {"space_group": "I-4", "cell": {"a": 8.95, "c": 4.385}, "sites": [["Ni", "8g", 0.031, 0.1349, 0.222], ["Ni", "8g", 0.0783, 0.6132, 0.002], ["Ni", "8g", 0.1677, 0.7201, 0.5], ["P", "8g", 0.0458, 0.2131, 0.73]]}}, "values": {"volume_Å3_per_atom": 10.24, "density_g_per_cm3": 8.39, "formation_energy_eV_per_atom": -0.537, "band_gap_eV": 0.0, "magnetic_order": "none"}, "measured": ["Measured at an unlisted temperature: a = 8.950 Å and c = 4.385 Å (Skála and Drábek, Mineralogical Magazine, 2003; COD 9011823). The relaxed volume is 6.7% smaller. In the measured cell, the relaxed fractional coordinates put every atom within 0.04 Å of its measured place."], "notes_on_the_results": {"notes": ["Relaxed Ni₃P: space group I-4, 16 atoms in the primitive cell, 10.24 Å³ per atom, 8.39 g/cm³", "Neighbours: Ni1 has 4 P (1 at 2.24, 2 at 2.27 and 1 at 2.30 Å) and 7 Ni at 2.42 to 2.59 Å. Ni2 has 2 P at 2.17 and 2.22 Å and 12 Ni at 2.38 to 2.86 Å. Ni3 has 3 P (1 at 2.17, 1 at 2.22 and 1 at 2.28 Å) and 10 Ni at 2.42 to 2.76 Å. P has 9 Ni at 2.17 to 2.30 Å.", "Formation energy: −0.537 eV per atom, from ferromagnetic fcc Ni (space group Fm-3m) and black P (space group Cmce; measured enthalpies usually start from red P or else from white P, which lies higher).", "Magnetism: no moments. No lower state came from starting with parallel or opposed spins.", "Band gap (LDA): none, so it is a metal. The density of states at the Fermi level, averaged over about 0.1 eV, is 0.51 per eV per atom."]}, "run_times": {"this_calculation": ["LDA single point, 6 runs (16 atoms): from 29 s (192 k-points, light settings) to 3.9 min (192 k-points, spin-polarised, light settings) on 4 vCPUs (Intel Xeon), summing to 12 min.", "LDA single point, 5 runs (spin-polarised, light settings): from 42 s (32 atoms, 96 k-points) to 2.2 min (16 atoms, 192 k-points) on 16 vCPUs, summing to 8.0 min.", "LDA relaxation (16 atoms, 320 k-points, 6 steps): 88 s on 16 vCPUs (Intel Xeon).", "LDA single point with band energies (16 atoms, 320 k-points, bands at 193 k-points): 76 s on 16 vCPUs (Intel Xeon).", "Together these used 3.6 vCPU-hours."]}}